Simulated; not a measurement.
{"formula": "Ca2Ni", "space_group": "C2/m", "property": "plasma frequency and Fermi velocity", "method": {"name": "r²SCAN+rVV10", "program": "The DFT code and BoltzTraP2 26.3.1", "known_error": "In our tests on 28 metals, its plasma frequencies missed the measured ones by 13% in the median and were mostly too high, most of all in the magnets Fe and FeSn, at 1.7 and 2.6 times the measured."}, "notes": ["BoltzTraP2 interpolated the bands from 952 irreducible k-points. The sums over the Fermi surface are at 300 K, without spin–orbit coupling. The plasma frequency is Drude's, unscreened. All electrons are taken to have one mean free path λ, which isn't calculated. Correlations that make electrons heavier are left out."], "structure": {"cell": {"a": 12.454, "b": 3.956, "c": 8.458, "beta": 127.92}, "sites": [["Ca", "4i", 0.0749, 0, 0.3741], ["Ca", "4i", 0.3139, 0, 0.9059], ["Ni", "4i", 0.395, 0, 0.343]], "relaxed_in": "r²SCAN+rVV10", "starting_structure": "a calculated one from the Alexandria database"}, "values": {"plasma_frequency_eV": 2.91, "rms_fermi_velocity_1e5_m_per_s": 3.98, "resistivity_times_mean_free_path_1e-16_ohm_m2": 25.5, "lowest_plasma_frequency_eV": 2.56, "highest_plasma_frequency_eV": 3.22, "resistivity_times_mean_free_path_along_best_axis_1e-16_ohm_m2": 22.0, "resistivity_times_mean_free_path_along_worst_axis_1e-16_ohm_m2": 32.9}, "ground_state": {"method": "r²SCAN+rVV10", "program": "dft", "energy_above_hull_meV_per_atom": 52, "magnetic_order": "none"}, "notes_on_the_results": {"notes": ["The plasma frequency is 3.22 eV at 12° from the normal to the bc plane, 2.92 at 12° from c and 2.56 along b, with a root mean square of 2.91. On their own k-mesh, these sums have 0.56 states per eV and atom at the Fermi level.", "The resistivity times λ is 22.0 × 10⁻¹⁶ Ω m² at 2° from the normal to the bc plane, 23.9 at 2° from c and 32.9 along b, with a harmonic mean of 25.5.", "The remaining notes are on the crystal's structure and ground state.", "Another structure of this formula, one from OQMD in space group Pnma, lies 43 meV per atom below the crystal."]}, "run_times": {"this_property": ["r²SCAN+rVV10 single point with band energies, 5 runs (6 atoms, 300 k-points): from 6 s (bands at 137 k-points) to 20 s (bands at 320 k-points) on 16 vCPUs, summing to 50 s.", "BoltzTraP2, band interpolation and Boltzmann transport, 3 runs (6 atoms, 4 bands): from 8 s (137 irreducible k-points) to 13 s (952 irreducible k-points) on 4 vCPUs (AMD EPYC), summing to 32 s.", "Together these used 15 vCPU-minutes."]}}